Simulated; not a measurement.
{"material": "amorphous SiO₂/largely crystalline HfO₂ with an oxide layer of 75% Ca and 25% V", "family": "dipole layers between amorphous silica and largely crystalline hafnia", "design": {"dopant": "Ca", "codopant": "V", "share": 25}, "added_cations_1e14_per_cm2": {"Ca": 5.44, "V": 1.81}, "method": "Learned potentials made this structure. NEP89 quenched the two films, and PET-MAD relaxed them, and then, with every mass set to 25 u, melted the middle of the stack at 5000 K, held it at 3200 K for 4.5 ps, cooled it to 1400 K in 9 ps and then to 100 K, and relaxed it. r²SCAN at 500 eV (PAW, Γ point, dipole correction) then relaxed it for up to 12 steps, towards 0.12 eV/Å. Atoms tagged 0 stayed where the potentials put them, and those tagged 2 moved as one body. The undoped stacks' and crystalline oxides' values were calculated beforehand in the DFT code, with the same PAW files. A threshold shift is the vacuum step of a blank, which is the same stack with a layer of HfO₂, less this stack's.", "check_against_measurements": "This method missed its check: for six elements, differences between mean shifts were 0.32 V off, where 0.25 was allowed and predicting no change gives 0.44. That supports a large change's direction, and not its size. The other quantities are unchecked. No measured shift was compared for Ca. No measured shift was compared for V.", "limits": "There is no silicon channel, gate metal or fixed charge, and the layer was put at the interface by hand. The potentials have no explicit long-range electrostatics. PET-MAD's energies favour large dipoles more than r²SCAN's do, so it probably exaggerates differences between layers. The slab's free faces can set its gap. The melt's height is fixed by an assumed volume for each oxide, which the added thickness mostly repeats.", "note": "This is one small glass. Its step scatters from glass to glass by 0.6 to 1.2 V, depending on the layer, so only the mean of many is a prediction. A state's shares are as the DFT code divides it among the atoms, and another division would give other shares.", "zero_of_the_shifts": "The blank only adds HfO₂ to HfO₂, which should shift nothing, yet its vacuum step lies 0.26 ± 0.05 V from that of the stack with no layer, for an unknown cause. So the zero of these shifts is unsure by about that much, and those from the blank were mostly more negative than the measured ones.", "threshold_shift_of_all_cells_V": {"mean": -0.585, "standard_error": 0.078, "cells": 127, "mean_from_the_stack_with_no_layer": -0.326}, "r2SCAN": {"vacuum_step_hafnia_less_silica_eV": -1.684, "slab_gap_eV": 3.422, "highest_filled_state_shares": {"O": 0.93, "Si": 0.04, "Hf": 0.0, "Ca": 0.01, "V": 0.01}, "lowest_empty_state_shares": {"O": 0.28, "Si": 0.01, "Hf": 0.03, "Ca": 0.02, "V": 0.67}, "threshold_shift_V": 0.936, "largest_force_left_eV_per_angstrom": 0.076, "dopants": {"Ca": {"effective_coordination_number": 4.4, "oxygen_bond_angstrom": 2.324, "share_of_its_oxygens_on_Si": 0.54, "share_of_its_oxygens_on_Hf": 0.42}, "V": {"effective_coordination_number": 3.79, "oxygen_bond_angstrom": 1.703, "share_of_its_oxygens_on_Si": 0.12, "share_of_its_oxygens_on_Hf": 0.5}}, "Si_O_Si_bridges": 44, "oxygens_on_one_Si": 8, "O_O_bonds": 0}, "structure_from_the_learned_potentials": {"cell_angstrom": [10.5, 10.5, 29.0], "elements": "O Si Si O Si Si O O O O O O O O Si Si O Si O O Si O Si O O O O O O O O O Si Si Si Si O Si O O O O O O O O O Si Si Si O O Si O Si Si Si O O Si O Si O O O O O O O O Si O O O O Hf O Hf Hf O O Hf O O Hf O O O O O O O O O Hf O O O O Hf Hf O Hf Hf Hf O O Hf O Hf O O Hf Hf Hf O Hf O Hf Hf O Hf O O O O O O O O O O O O Hf O O Hf O O Hf Hf O O Ca V Ca O O Ca O O O Ca V O O Ca O Ca O O O", "tags": "0011110101001001111010101000011110000011100111111000010001011110000010012121122121112112222211121212122112222122222112121111111221211112222112121111111111111111111", "positions_angstrom": [[3.792, 8.636, 7.762], [7.759, 6.128, 6.03], [9.706, 1.238, 9.594], [7.554, 9.959, 15.846], [10.361, 8.833, 8.974], [1.537, 10.244, 10.944], [2.529, 9.743, 5.833], [3.824, 5.079, 9.911], [0.84, 8.974, 7.637], [9.683, 7.374, 9.01], [9.82, 1.981, 8.165], [0.315, 0.647, 6.145], [0.779, 8.905, 10.335], [5.934, 2.507, 5.739], [5.158, 8.145, 8.504], [6.541, 0.344, 12.076], [8.77, 2.295, 10.46], [3.172, 1.244, 9.18], [5.606, 1.228, 12.959], [5.305, 6.587, 8.121], [1.222, 3.436, 13.251], [7.894, 6.068, 7.64], [5.848, 4.942, 12.58], [7.062, 10.428, 5.693], [6.452, 3.104, 9.694], [6.581, 5.103, 5.581], [7.075, 1.338, 7.891], [5.059, 8.904, 5.456], [7.426, 7.683, 5.62], [5.302, 8.215, 10.105], [5.692, 6.556, 12.119], [6.414, 0.61, 10.44], [7.794, 3.643, 10.455], [0.003, 4.905, 6.168], [1.467, 10.311, 6.918], [2.9, 5.617, 5.962], [6.392, 8.9, 7.761], [5.436, 4.038, 6.047], [4.528, 4.011, 12.066], [7.91, 7.816, 11.082], [0.545, 1.011, 10.521], [0.161, 3.307, 6.015], [8.515, 2.015, 5.842], [7.2, 4.26, 11.864], [1.735, 9.947, 12.48], [10.364, 2.436, 13.065], [3.05, 2.618, 10.053], [9.155, 1.415, 13.641], [6.113, 1.589, 9.164], [7.073, 1.446, 6.273], [10.377, 5.223, 7.767], [4.625, 1.343, 8.471], [3.629, 8.592, 6.127], [8.66, 4.859, 9.787], [6.535, 8.962, 6.122], [9.963, 1.967, 6.545], [4.356, 5.309, 8.386], [0.637, 4.649, 14.256], [9.2, 5.596, 5.447], [3.302, 3.94, 10.977], [2.982, 0.024, 10.239], [6.373, 7.89, 11.341], [9.36, 10.15, 9.172], [1.372, 5.433, 5.494], [4.016, 4.548, 5.375], [2.956, 5.472, 7.588], [5.168, 4.098, 7.662], [2.117, 0.875, 7.992], [9.957, 0.228, 14.48], [3.246, 7.139, 5.555], [9.157, 5.873, 8.62], [8.192, 0.554, 12.559], [4.346, 7.381, 23.625], [0.784, 6.953, 16.19], [0.848, 10.195, 23.58], [5.832, 10.16, 19.564], [4.393, 3.995, 19.944], [0.848, 3.575, 22.09], [4.348, 8.827, 22.103], [8.468, 0.837, 18.489], [6.1, 4.99, 21.608], [1.382, 8.052, 17.886], [9.456, 4.594, 18.05], [9.591, 7.67, 18.722], [4.347, 3.574, 22.092], [0.557, 7.356, 13.492], [0.361, 1.077, 19.598], [6.1, 10.24, 21.618], [0.847, 4.94, 23.565], [7.846, 10.194, 23.579], [7.85, 4.941, 23.565], [2.598, 4.989, 21.609], [4.536, 1.124, 19.307], [1.032, 9.084, 19.872], [2.351, 0.5, 19.582], [7.845, 2.137, 23.621], [1.39, 6.269, 19.011], [7.845, 7.381, 23.623], [7.728, 9.087, 19.921], [6.097, 6.236, 23.195], [9.138, 0.582, 16.423], [4.346, 2.135, 23.623], [0.848, 8.828, 22.105], [4.343, 2.547, 17.84], [7.336, 7.544, 18.43], [2.598, 2.46, 21.808], [9.598, 7.714, 21.813], [7.848, 8.828, 22.104], [9.596, 10.24, 21.623], [6.324, 4.652, 19.398], [6.097, 7.714, 21.812], [2.597, 10.241, 21.62], [9.597, 6.235, 23.195], [9.596, 0.993, 23.204], [2.597, 6.236, 23.195], [2.501, 10.029, 17.88], [9.607, 2.629, 18.941], [0.848, 2.137, 23.619], [9.661, 9.833, 19.353], [6.097, 0.989, 23.202], [7.954, 3.423, 19.975], [9.857, 5.772, 19.546], [6.046, 9.246, 12.291], [3.383, 4.395, 17.455], [0.601, 3.88, 19.951], [10.029, 2.306, 16.989], [8.388, 2.155, 14.858], [9.597, 2.462, 21.809], [4.352, 10.193, 23.577], [4.346, 9.079, 20.064], [4.349, 4.94, 23.565], [5.825, 6.228, 18.26], [3.175, 9.59, 14.989], [3.238, 7.746, 17.226], [4.126, 9.526, 16.644], [9.598, 4.989, 21.607], [6.096, 2.461, 21.808], [7.846, 3.576, 22.09], [2.598, 7.715, 21.813], [5.96, 9.106, 17.875], [2.495, 4.483, 19.26], [2.597, 0.991, 23.202], [7.836, 6.113, 19.778], [0.848, 7.381, 23.624], [4.533, 6.061, 16.262], [1.252, 6.393, 14.62], [9.268, 4.076, 15.802], [7.941, 7.984, 13.973], [1.896, 4.074, 11.862], [3.914, 8.416, 13.356], [2.927, 6.495, 14.447], [2.37, 2.598, 13.991], [7.789, 7.209, 16.51], [4.69, 2.602, 14.272], [7.166, 8.358, 15.356], [10.323, 9.728, 17.362], [4.404, 1.211, 16.395], [1.688, 0.511, 14.391], [5.406, 8.182, 15.294], [9.482, 8.642, 12.431], [6.118, 3.411, 17.848], [5.769, 4.75, 14.172], [2.467, 2.433, 18.832]]}, "structure_after_r2SCAN": {"cell_angstrom": [10.5, 10.5, 29.0], "elements": "O Si Si O Si Si O O O O O O O O Si Si O Si O O Si O Si O O O O O O O O O Si Si Si Si O Si O O O O O O O O O Si Si Si O O Si O Si Si Si O O Si O Si O O O O O O O O Si O O O O Hf O Hf Hf O O Hf O O Hf O O O O O O O O O Hf O O O O Hf Hf O Hf Hf Hf O O Hf O Hf O O Hf Hf Hf O Hf O Hf Hf O Hf O O O O O O O O O O O O Hf O O Hf O O Hf Hf O O Ca V Ca O O Ca O O O Ca V O O Ca O Ca O O O", "tags": "0011110101001001111010101000011110000011100111111000010001011110000010012121122121112112222211121212122112222122222112121111111221211112222112121111111111111111111", "positions_angstrom": [[3.792, 8.636, 7.762], [7.759, 6.128, 6.03], [9.71, 1.214, 9.576], [7.628, 9.673, 15.355], [10.37, 8.824, 8.957], [1.554, 10.239, 10.927], [2.529, 9.743, 5.833], [3.822, 5.103, 9.906], [0.84, 8.974, 7.637], [9.721, 7.357, 9.007], [9.82, 1.981, 8.165], [0.315, 0.647, 6.145], [0.794, 8.901, 10.311], [5.934, 2.507, 5.739], [5.158, 8.145, 8.504], [6.612, 0.23, 11.94], [8.764, 2.259, 10.436], [3.178, 1.229, 9.16], [5.764, 1.204, 12.805], [5.305, 6.587, 8.121], [1.214, 3.288, 13.06], [7.894, 6.068, 7.64], [5.858, 4.881, 12.486], [7.062, 10.428, 5.693], [6.438, 3.059, 9.708], [6.581, 5.103, 5.581], [7.075, 1.338, 7.891], [5.059, 8.904, 5.456], [7.426, 7.683, 5.62], [5.216, 8.197, 10.108], [5.685, 6.476, 12.001], [6.43, 0.488, 10.323], [7.802, 3.606, 10.421], [0.003, 4.905, 6.168], [1.467, 10.311, 6.918], [2.9, 5.617, 5.962], [6.392, 8.9, 7.761], [5.436, 4.038, 6.047], [4.544, 3.939, 11.979], [7.876, 7.732, 10.845], [0.558, 0.991, 10.486], [0.161, 3.307, 6.015], [8.515, 2.015, 5.842], [7.232, 4.229, 11.828], [1.782, 9.919, 12.445], [10.336, 2.36, 12.839], [3.039, 2.615, 9.99], [9.22, 1.241, 13.372], [6.109, 1.557, 9.147], [7.073, 1.446, 6.273], [10.377, 5.223, 7.767], [4.625, 1.343, 8.471], [3.629, 8.592, 6.127], [8.662, 4.824, 9.757], [6.535, 8.962, 6.122], [9.963, 1.967, 6.545], [4.356, 5.309, 8.386], [0.628, 4.499, 14.05], [9.2, 5.596, 5.447], [3.301, 3.922, 10.908], [3.001, 0.016, 10.223], [6.378, 7.822, 11.252], [9.362, 10.13, 9.156], [1.372, 5.433, 5.494], [4.016, 4.548, 5.375], [2.956, 5.472, 7.588], [5.168, 4.098, 7.662], [2.117, 0.875, 7.992], [10.058, 0.067, 14.173], [3.246, 7.139, 5.555], [9.157, 5.873, 8.62], [8.283, 0.355, 12.302], [4.476, 7.087, 23.158], [0.837, 6.858, 15.759], [0.978, 9.901, 23.113], [5.969, 9.895, 19.115], [4.523, 3.696, 19.471], [0.978, 3.282, 21.623], [4.478, 8.533, 21.636], [8.533, 0.58, 18.11], [6.23, 4.696, 21.142], [1.489, 7.802, 17.477], [9.537, 4.34, 17.631], [9.716, 7.407, 18.281], [4.477, 3.281, 21.626], [0.677, 7.159, 13.033], [0.478, 0.799, 19.158], [6.23, 9.946, 21.152], [0.977, 4.647, 23.098], [7.976, 9.901, 23.113], [7.98, 4.648, 23.098], [2.728, 4.695, 21.142], [4.629, 0.826, 18.871], [1.153, 8.812, 19.429], [2.459, 0.234, 19.13], [7.975, 1.843, 23.154], [1.5, 5.985, 18.549], [7.975, 7.088, 23.157], [7.847, 8.801, 19.478], [6.227, 5.943, 22.728], [9.121, 0.352, 16.063], [4.476, 1.841, 23.156], [0.978, 8.535, 21.639], [4.453, 2.283, 17.434], [7.453, 7.26, 18.002], [2.728, 2.167, 21.341], [9.728, 7.42, 21.347], [7.978, 8.534, 21.637], [9.726, 9.947, 21.157], [6.451, 4.375, 18.942], [6.227, 7.42, 21.346], [2.727, 9.948, 21.154], [9.727, 5.942, 22.728], [9.726, 0.7, 22.738], [2.727, 5.943, 22.728], [2.567, 9.776, 17.422], [9.733, 2.362, 18.522], [0.978, 1.843, 23.153], [9.769, 9.56, 18.909], [6.227, 0.696, 22.735], [8.074, 3.144, 19.529], [9.976, 5.509, 19.112], [6.103, 9.161, 12.224], [3.494, 4.108, 17.002], [0.719, 3.611, 19.493], [10.121, 2.046, 16.587], [8.381, 1.904, 14.582], [9.727, 2.168, 21.343], [4.482, 9.899, 23.11], [4.505, 8.778, 19.591], [4.479, 4.647, 23.099], [5.941, 5.951, 17.827], [3.238, 9.284, 14.654], [3.351, 7.473, 16.859], [4.243, 9.217, 16.253], [9.728, 4.695, 21.141], [6.226, 2.168, 21.342], [7.976, 3.282, 21.624], [2.728, 7.421, 21.346], [6.118, 8.845, 17.425], [2.608, 4.211, 18.798], [2.727, 0.698, 22.736], [7.959, 5.835, 19.347], [0.978, 7.087, 23.157], [4.634, 5.801, 15.853], [1.302, 6.225, 14.23], [9.238, 3.862, 15.45], [7.988, 7.613, 13.578], [1.888, 4.055, 11.749], [3.773, 8.201, 12.925], [2.972, 6.249, 14.06], [2.357, 2.425, 13.768], [7.903, 6.926, 16.097], [4.674, 2.499, 14.027], [7.223, 8.054, 14.948], [10.379, 9.511, 16.93], [4.41, 0.959, 15.984], [1.795, 0.36, 14.47], [5.468, 7.89, 14.913], [9.524, 8.498, 12.184], [6.25, 3.117, 17.399], [5.774, 4.663, 14.068], [2.569, 2.164, 18.392]]}, "run_times": ["melt and quench of 2 cells with the learned potential PET-MAD, 64 runs (163 atoms): 2,409 to 5,309 s each on 4 vCPUs (AMD EPYC, Intel Xeon).", "r²SCAN relaxation, 127 runs (163 atoms): 123 to 1,104 s each on 16 vCPUs (AMD EPYC, Intel Xeon).", "HSE06 single point, 4 runs (163 atoms): 705 to 958 s each on 16 vCPUs (AMD EPYC, Intel Xeon)."]}